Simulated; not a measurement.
{"formula": "ZrSeI", "space_group": "Pmmn", "property": "electric field gradients and quadrupole couplings", "method": {"name": "r²SCAN+rVV10", "program": "dft", "known_error": "In our tests on 74 crystals, 83 quadrupole couplings of various elements lay typically 10% from the measured ones, and within 25% four times in five, though small ones can be far off."}, "notes": ["The gradients are for atoms at rest. Vzz is the tensor's principal value of largest size. A coupling is the size of eQVzz/h, for the isotope's tabulated quadrupole moment Q (Stone, IAEA, INDC(NDS)-0833, 2021).", "Spin–orbit coupling is left out, which can move the gradients at and beside I. In our tests it moved some heavy elements' by next to nothing, and Bi's in Bi₂Se₃ by over half."], "caution": "Some of these results are doubtful; see the notes after them.", "values": {"sites": {"Zr": {"Vzz_1e21_V_per_m2": -2.41, "asymmetry": 0.49, "isotope": "91Zr", "quadrupole_coupling_size_MHz": 10.2, "highest_NQR_line_MHz": 2.94}, "Se": {"Vzz_1e21_V_per_m2": -0.69, "asymmetry": 0.67}, "I": {"Vzz_1e21_V_per_m2": -31.1, "asymmetry": 0.12, "Vzz_axis": "along b", "isotope": "127I", "quadrupole_coupling_size_MHz": 517, "highest_NQR_line_MHz": 155}}}, "structure": {"origin_choice": 2, "cell": {"a": 3.898, "b": 5.288, "c": 8.425}, "sites": [["Zr", "2a", 0.25, 0.25, 0.0949], ["Se", "2b", 0.25, 0.75, 0.1298], ["I", "2b", 0.25, 0.75, 0.6427]], "relaxed_in": "r²SCAN+rVV10", "starting_structure": "a calculated one from the Alexandria database"}, "ground_state": {"method": "r²SCAN+rVV10", "program": "dft", "energy_above_hull_meV_per_atom": 7, "magnetic_order": "none"}, "notes_on_the_results": {"notes": ["By Löwdin's projections, I's p orbital along the axis of Vzz holds 1.89 electrons, and the two across it 1.68 each on average. These counts move charge from anions to cations, so they compare only between sites with like neighbours, and to about 0.03 electron. In our tests such counts followed large changes of a gradient, but not always those of about 10%.", "At Zr and Se, a coarser mesh of k-points may change the gradient by up to a quarter, or by 0.04 × 10²¹ V/m² where it is small."]}, "run_times": {"this_property": ["r²SCAN+rVV10 single point with electric field gradients, 2 runs (6 atoms): 22 s (2,310 k-points) and 23 s (1,080 k-points) on 16 vCPUs (Intel Xeon).", "r²SCAN+rVV10 single point (6 atoms, 504 k-points): 26 s on 4 vCPUs (Intel Xeon).", "Together these used 14 vCPU-minutes."]}}